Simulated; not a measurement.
{"formula": "K2Se2O5", "space_group": "P1", "property": "Bader charges", "method": {"name": "r²SCAN, with Bader's analysis of the density", "program": "our DFT code", "known_error": "In our tests on over 100 crystals, our DFT code's and VASP's mean charges of an element differed by 0.01 e in the median, and by about 0.3 e at most, in perchlorates, where our DFT code's match a calculation with all the electrons."}, "notes": ["Sites are numbered by element in the order of the structure's list, and are given only where an element's atoms differ by 0.05 e or more.", "A Bader charge is not an oxidation state: in a salt it's usually smaller, and in an alloy it also counts how the atoms share the space.", "Our own script averages the atoms' charges, and gives any maximum of the density on a bond between two like atoms of a non-metal or metalloid to those atoms.", "The remaining notes are on the crystal's structure and ground state.", "The gap in r²SCAN is typically 20 to 30% too narrow, by our tests."], "caution": "The crystal's structure or ground state is in some doubt; see the notes after the results.", "structure": {"cell": {"a": 4.144, "b": 6.262, "c": 7.583, "alpha": 106.19, "beta": 99.85, "gamma": 90.23}, "sites": [["K", "1a", 0, 0, 0], ["K", "1a", 0.4053, 0.5939, 0.2957], ["Se", "1a", 0.019, 0.2117, 0.4778], ["Se", "1a", 0.5859, 0.4518, 0.8374], ["O", "1a", 0.2459, 1.0088, 0.3846], ["O", "1a", 0.3291, 0.4456, 0.6125], ["O", "1a", 0.4099, 0.2523, 0.8993], ["O", "1a", 0.4851, 0.6924, 0.9715], ["O", "1a", 0.8959, 0.33, 0.3088]], "relaxed_in": "r²SCAN", "starting_structure": "a calculated one from the Alexandria database"}, "values": {"mean_charges_e": {"K": 0.89, "Se": 1.98, "O": -1.15}, "charges_of_unlike_sites_e": {"O1": -1.16, "O2": -1.08, "O3": -1.16, "O4": -1.17, "O5": -1.17}, "mean_basin_volumes_Å3": {"K": 21.0, "Se": 17.5, "O": 18.9}}, "ground_state": {"method": "r²SCAN", "program": "our DFT code", "energy_above_hull_meV_per_atom": 39, "magnetic_order": "none"}, "notes_on_the_results": {"notes": ["The basins leave out 8% of the cell, where the density is under 0.001 electrons per bohr³.", "The remaining notes are on the crystal's structure and ground state.", "The crystal's relaxation moved far from the starting structure.", "The crystal lies 39 meV per atom above another structure of this formula, one from the Materials Project in space group Pbca."]}, "run_times": {"this_property": ["Our DFT code, r²SCAN single point with Bader charges (9 atoms, 240 k-points): 14 s on 16 vCPUs (Intel Xeon)."]}}